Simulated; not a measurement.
{"formula": "AgTaBr6", "space_group": "C2/m", "property": "band gap", "method": {"name": "HSE06, without phonons or spin–orbit coupling, but for the values that name the coupling", "program": "dft", "known_error": "In our tests on nine compounds of Cu with an early transition metal, HSE06 was usually too wide, by 0.3 eV on average, and in two such oxides of Ag it was within 0.25."}, "notes": ["The change that spin–orbit coupling makes to the gap is from HSE06 made self-consistent with it.", "Coordinates of k are in the reciprocal axes of the conventional cell."], "values": {"band_gap_eV": 1.81, "gap_type": "direct", "valence_top_at": "zone-boundary point k = (0, 1, 0)", "conduction_bottom_at": "zone-boundary point k = (0, 1, 0)", "least_direct_gap_eV": 1.81, "band_gap_with_spin_orbit_eV": 1.76, "least_direct_gap_with_spin_orbit_eV": 1.76}, "structure": {"cell": {"a": 6.755, "b": 11.244, "c": 6.56, "beta": 108.81}, "sites": [["Ag", "2a", 0, 0, 0], ["Ta", "2d", 0, 0.5, 0.5], ["Br", "4i", 0.2575, 0, 0.7181], ["Br", "8j", 0.2153, 0.3375, 0.7381]], "relaxed_in": "r²SCAN+rVV10", "starting_structure": "a calculated one from the Alexandria database"}, "ground_state": {"method": "r²SCAN+rVV10", "program": "dft", "energy_above_hull_meV_per_atom": 45, "band_gap_eV": 1.02, "band_gap_with_spin_orbit_eV": 0.98, "magnetic_order": "none"}, "run_times": {"this_property": ["HSE06 single point with band energies, 2 runs (8 atoms): 7 s (3×3×3 k-mesh, bands at 1 k-point) and 19 s (4×4×4 k-mesh, bands at 2 k-points) on 16 vCPUs (Intel Xeon).", "HSE06+SOC single point with band energies (8 atoms, 3×3×3 k-mesh, bands at 1 k-point): 62 s on 16 vCPUs (Intel Xeon).", "Together these used 23 vCPU-minutes."]}}